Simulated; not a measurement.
{"formula": "RbH2ICl8", "space_group": "P-1", "property": "refractive index and optical absorption", "method": {"name": "r²SCAN with spin–orbit coupling, by independent particles, with the shift that would give HSE06's gap without the coupling, and without excitons, local fields or phonons", "program": "dft", "known_error": "In our tests it missed 15 measured gaps of compounds of Tl, Pb or Bi by 0.4 eV on average, mostly too low, and eight refractive indices were 4% too high."}, "notes": ["Each transition is smeared by 0.1 eV, which limits how well an onset is placed.", "Local fields would lower the index and the absorption most for light polarised perpendicular to its layers. In our tests on four layered semiconductors, that index less the one within the layers was 0.2 to 0.6 too high, so a large birefringence may be half the real one, and a small one many times too small or of the wrong sign.", "The onsets share the error of HSE06's gap. In our tests on 150 semiconductors to which it gave 1 to 4 eV, HSE06 missed the measured gap by 0.3 eV on average, and was up to about 1 eV too narrow in ionic ones.", "The remaining notes are on the crystal's structure and ground state.", "The gap of a halide in r²SCAN+rVV10 is typically 25 to 35% too narrow, by our tests.", "With spin–orbit coupling a gap in r²SCAN+rVV10 is usually too narrow, so it needn't be nearer the real one than the gap without."], "caution": "The crystal's structure or ground state is in some doubt; see the notes after the results.", "values": {"refractive_index_at_long_wavelengths": 2.02, "electronic_permittivity": 4.07, "refractive_index_at_589_nm": 2.2, "refractive_index_at_589_nm_by_polarisation": {"at 29° from a": 2.18, "at 26° from c": 2.19, "at 51° from b": 2.24}, "birefringence_at_long_wavelengths": 0.054, "birefringence_at_589_nm": 0.067, "abbe_number": 5.0, "onset_of_direct_absorption_at_1_per_μm_eV": 2.89, "onset_above_band_gap_eV": 0.0, "onset_of_direct_absorption_at_10_per_μm_eV": 2.89, "direct_absorption_at_589_nm_per_μm": 0, "efficiency_of_an_ideal_solar_cell_0.5_μm_thick_by_direct_absorption_percent": 5.9}, "structure": {"cell": {"a": 6.273, "b": 6.209, "c": 9.021, "alpha": 78.26, "beta": 76.3, "gamma": 78.45}, "sites": [["Rb", "1a", 0, 0, 0], ["H", "2i", 0.2933, 0.5346, 0.7302], ["I", "1b", 0, 0, 0.5], ["Cl", "2i", 0.2582, 0.0859, 0.6429], ["Cl", "2i", 0.2209, 0.1724, 0.2505], ["Cl", "2i", 0.2435, 0.6349, 0.4744], ["Cl", "2i", 0.3004, 0.4815, 0.8764]], "relaxed_in": "r²SCAN+rVV10", "starting_structure": "a calculated one from the Alexandria database"}, "ground_state": {"method": "r²SCAN+rVV10", "program": "dft", "energy_above_hull_meV_per_atom": 32, "magnetic_order": "none"}, "notes_on_the_results": {"notes": ["Every transition is moved up by 0.50 eV, which without the coupling would make the least direct gap 3.22 eV, as in HSE06. The coupling narrows r²SCAN's least direct gap by 0.33 eV, to 2.39 eV, which the shift makes 2.89 eV. It narrows r²SCAN's band gap by 0.33 eV, and the same change turns the 3.22 eV in HSE06 into 2.89 eV.", "Up to 10 eV, the mean ε₂, smoothed by 0.1 eV, has peaks of 3.9 at 3.0 eV, 6.1 at 3.8 eV, 4.9 at 5.1 eV and 4.2 at 5.8 eV.", "Sunlight (AM1.5G) offers 2.5 mA/cm² above the band gap of 2.89 eV, of which a film 500 nm thick on a mirror, with no reflection at its front, absorbs 2.5. With only the radiative loss of a perfect absorber with that gap, a film's efficiency would be 5.9%.", "Without the coupling, by the same functional and shift, absorption would reach 1 per μm at 3.22 eV, which is at its band gap of 3.22 eV; the index at 589 nm would be 2.17; the Abbe number would be 6.8; a film's efficiency would be 2.7%.", "The remaining notes are on the crystal's structure and ground state.", "The crystal's relaxation moved far from the starting structure."]}, "run_times": {"this_property": ["r²SCAN single point (12 atoms, 32 k-points): 10 s on 4 vCPUs (Intel Xeon).", "r²SCAN single point (12 atoms, 120 k-points): 11 s on 16 vCPUs (Intel Xeon).", "r²SCAN single point with band energies, 2 runs (12 atoms, 32 k-points): 9 s (bands at 132 k-points) and 10 s (bands at 37 k-points) on 16 vCPUs (Intel Xeon).", "HSE06 single point with band energies (12 atoms, 32 k-points, bands at 5 k-points): 25 s on 16 vCPUs (Intel Xeon).", "r²SCAN+SOC single point with band energies (12 atoms, 32 k-points, with a search for the band edges over many further k-points): 13 s on 16 vCPUs (AMD EPYC).", "r²SCAN+SOC single point with independent-particle optics (12 atoms, 75 k-points, 600-point k-mesh for the optics, 204 bands): 7.0 min on 16 vCPUs (Intel Xeon).", "r²SCAN single point with independent-particle optics (12 atoms, 75 k-points, 600-point k-mesh for the optics, 102 bands): 65 s on 16 vCPUs (Intel Xeon).", "r²SCAN single point with independent-particle optics (12 atoms, 60 k-points, 102 bands, k·p interpolation between the k-points): 74 s on 4 vCPUs (Intel Xeon).", "Together these used 2.6 vCPU-hours."]}}